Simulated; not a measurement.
{"formula": "MnCrVSe4", "space_group": "Cm", "property": "phonon spectrum", "method": {"name": "harmonic phonons by finite displacements in r²SCAN", "program": "The DFT code for the forces and phonopy 4.13 for the interpolation, with our own scripts for the force constants and sums", "known_error": "In our tests on crystals that r²SCAN makes magnetic metals, the highest optical frequency at Γ, without any longitudinal shift, was typically 4% from the measured one and at worst 19% (12 crystals), but it gave a stable ferromagnet (hcp Co) a large imaginary mode in two programs."}, "notes": ["The force constants are from frozen waves at 6 distinct wavevectors, on a superlattice that is at least 7 Å across.", "The electrons are smeared by 0.15 eV, which weakens any anomaly that comes from the Fermi surface.", "On a superlattice under 10 Å across the displacements may be off by 5% or more, since it has few of the long waves on which they rest.", "The sums over the modes are given whether or not the crystal survives to each temperature, and leave out anharmonicity, thermal expansion, the electrons' part and the spins' part.", "The k-points can move a metal's low modes far: in our tests a denser mesh raised one by half in one metal, and made a large imaginary one real in another.", "An instability that the Fermi surface causes between the calculated wavevectors could be missed, as could a weak one to a uniform strain.", "The Debye temperature is that of a Debye spectrum with the same mean frequency, and can lie far from the usual one, which rests on the sound waves.", "The dispersion's lines are in the reciprocal axes of the conventional cell, and run from Γ up to the wave that doubles the primitive cell. A point with * is interpolated, which is least sure for the lowest branches, and can make a real mode imaginary. On a superlattice under 10 Å across, a low mode with * can be off by half or more, as one was in our test of HfVGe.", "Wavevectors q are in the reciprocal axes of the conventional cell.", "The remaining notes are on the crystal's structure and ground state.", "Without a U, r²SCAN can turn an insulating sulfide or selenide with moments into a metal, as r²SCAN did GaV₄S₈ in our tests, though most such metals had no gap in HSE06 either.", "r²SCAN can give a metal moments that are too large, or that the real one lacks, and can choose the wrong order."], "caution": "The crystal's structure or ground state is in some doubt; see the notes after the results.", "structure": {"cell": {"a": 13.239, "b": 3.697, "c": 6.495, "beta": 116.86}, "sites": [["Mn", "2a", 0, 0, 0], ["Cr", "2a", 0.2678, 0, 0.2913], ["V", "2a", 0.5401, 0, 0.588], ["Se", "2a", 0.1522, 0, 0.8429], ["Se", "2a", 0.3859, 0, 0.7244], ["Se", "2a", 0.6349, 0, 0.3112], ["Se", "2a", 0.9021, 0, 0.274]], "relaxed_in": "r²SCAN", "starting_structure": "a calculated one from the Open Quantum Materials Database"}, "values": {"has_imaginary_modes": false, "highest_frequency_cm-1": 266, "optical_frequencies_at_gamma_cm-1": [84, 99, 107, 116, 122, 140, 148, 155, 168, 180, 186, 200, 204, 210, 218, 233, 244, 266], "frequencies_at_zone_boundary_cm-1": {"q = (1, 0, 1/2)": [50, 51, 84, 94, 99, 100, 104, 116, 129, 152, 155, 162, 184, 188, 202, 205, 215, 217, 232, 243, 262], "q = (1, 0, 0)": [54, 69, 78, 79, 96, 96, 115, 116, 127, 133, 143, 171, 183, 193, 198, 204, 217, 228, 238, 247, 259], "q = (0, 0, 1/2)": [57, 57, 72, 75, 88, 109, 112, 119, 141, 142, 154, 162, 179, 191, 193, 205, 212, 214, 230, 244, 262], "q = (1/2, 1/2, 0)": [82, 95, 102, 105, 118, 119, 131, 135, 143, 148, 152, 165, 178, 196, 198, 209, 220, 221, 227, 228, 239], "q = (1/2, 1/2, 1/2)": [86, 93, 98, 102, 113, 118, 123, 131, 138, 139, 158, 174, 184, 193, 197, 211, 215, 222, 229, 234, 250]}, "dispersion_cm-1": {"(ζ, 0, 0)": {"ζ = 0": [0, 0, 0, 84, 99, 107, 117, 122, 140, 148, 155, 168, 180, 186, 200, 204, 210, 218, 233, 244, 266], "ζ = 1/4*": [18, 19, 31, 83, 98, 108, 116, 121, 138, 142, 157, 167, 184, 188, 201, 202, 211, 220, 233, 245, 266], "ζ = 1/2*": [35, 37, 60, 82, 97, 107, 113, 118, 133, 135, 155, 166, 190, 190, 197, 202, 213, 224, 233, 245, 264], "ζ = 3/4*": [48, 55, 80, 83, 94, 96, 115, 118, 129, 132, 148, 169, 187, 192, 196, 204, 216, 227, 236, 246, 261], "ζ = 1": [54, 69, 78, 79, 96, 96, 115, 116, 127, 133, 143, 171, 183, 193, 198, 204, 217, 228, 238, 247, 259]}, "(0, ζ, 0)": {"ζ = 0": [0, 0, 0, 84, 99, 107, 117, 122, 140, 148, 155, 168, 180, 186, 200, 204, 210, 218, 233, 244, 266], "ζ = 1/4*": [54, 56, 86, 106, 116, 119, 120, 127, 139, 141, 149, 155, 177, 193, 204, 211, 216, 224, 226, 235, 250], "ζ = 1/2*": [82, 94, 105, 111, 115, 117, 129, 135, 142, 150, 155, 161, 178, 196, 200, 209, 219, 221, 226, 230, 238], "ζ = 3/4*": [70, 78, 84, 97, 107, 110, 121, 134, 140, 142, 154, 170, 178, 194, 203, 211, 220, 222, 228, 236, 243], "ζ = 1": [54, 69, 78, 79, 96, 96, 115, 116, 127, 133, 143, 171, 183, 193, 198, 204, 217, 228, 238, 247, 259]}, "(0, 0, ζ)": {"ζ = 0": [0, 0, 0, 84, 99, 107, 117, 122, 140, 148, 155, 168, 180, 186, 200, 204, 210, 218, 233, 244, 266], "ζ = 1/8*": [17, 17, 33, 84, 97, 103, 114, 127, 141, 143, 157, 167, 182, 187, 200, 204, 210, 216, 233, 245, 265], "ζ = 1/4*": [33, 33, 64, 83, 91, 94, 114, 130, 139, 141, 156, 166, 183, 188, 198, 203, 211, 213, 233, 245, 263], "ζ = 3/8*": [48, 48, 78, 80, 88, 95, 113, 124, 141, 142, 154, 164, 181, 190, 195, 204, 212, 213, 232, 245, 262], "ζ = 1/2": [57, 57, 72, 75, 88, 109, 112, 119, 141, 142, 154, 162, 179, 191, 193, 205, 212, 214, 230, 244, 262]}}, "density_of_states": {"bin_width_cm-1": 20, "percent_of_modes": [0, 1, 3, 5, 10, 13, 12, 10, 5, 10, 13, 12, 6, 1]}, "mean_frequency_cm-1": 158, "mean_frequency_by_element_cm-1": {"Mn": 156, "Cr": 193, "V": 185, "Se": 143}, "debye_temperature_of_the_mean_frequency_K": 303, "widest_gap_cm-1": 0, "zero_point_energy_meV_per_atom": 29.4, "vibrational_free_energy_meV_per_atom": {"50 K": 29, "100 K": 25, "200 K": 6, "298 K": -25, "600 K": -161, "1000 K": -402}, "vibrational_entropy_J_per_K_mol_atoms": {"50 K": 3.2, "100 K": 11.5, "200 K": 25.1, "298 K": 34.3, "600 K": 51.2, "1000 K": 63.9}, "isochoric_heat_capacity_J_per_K_mol_atoms": {"50 K": 7.3, "100 K": 16.4, "200 K": 22.2, "298 K": 23.6, "600 K": 24.6, "1000 K": 24.8}, "isochoric_specific_heat_at_298_K_J_per_g_K": 0.349, "mean_on_site_force_constant_N_per_m": {"Mn": 89, "Cr": 123, "V": 113, "Se": 107}, "rms_displacement_along_one_axis_at_298_K_Å": {"Mn": 0.101, "Cr": 0.086, "V": 0.092, "Se": 0.089}, "rms_displacement_along_one_axis_at_0_K_Å": {"Mn": 0.048, "Cr": 0.044, "V": 0.046, "Se": 0.042}, "rms_displacement_by_axis_at_298_K_Å": {"Mn": {"a": 0.103, "b": 0.104, "c": 0.097}, "Cr": {"a": 0.084, "b": 0.085, "c": 0.091}, "V": {"a": 0.093, "b": 0.099, "c": 0.086}, "Se": {"a": 0.091, "b": 0.09, "c": 0.087}}}, "ground_state": {"method": "r²SCAN", "program": "dft", "energy_above_hull_meV_per_atom": 61, "magnetic_order": "ferromagnetic"}, "notes_on_the_results": {"notes": ["The zone's boundary is listed only where a wave doubles the cell. The softest mode there has 61% of its kinetic energy on Se, 20% on Mn and 11% on V, and moves the atoms mostly along b.", "The spectrum has no gap wider than 6 cm⁻¹.", "The forces are those of its calculated ferromagnetic order at 0 K.", "The remaining notes are on the crystal's structure and ground state.", "The crystal's relaxation moved far from the starting structure."]}, "run_times": {"this_property": ["r²SCAN single point, 113 runs (spin-polarised): from 50 s (7 atoms, 672 k-points) to 2.7 min (14 atoms, 336 k-points) on 16 vCPUs (AMD EPYC), summing to 3.2 h.", "phonopy, phonon spectrum and thermal properties from given force constants (7 atoms): 2 s on 4 vCPUs (Intel Xeon).", "phonopy, phonon density of states from given force constants (7 atoms): 1 s on 4 vCPUs (Intel Xeon).", "phonopy, phonon dispersion from given force constants (7 atoms): 1 s on 4 vCPUs (Intel Xeon).", "Together these used 52 vCPU-hours."]}}